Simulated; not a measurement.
{"defect": "a dangling bond on Ge, backed by two Ge and one O", "passivant": "As in place of the Ge", "place": "0.8 Å into the Ge from interface 1, Ge(001) under GeO₂", "stack": "GeO₂ on Ge(001)", "series": ["one dangling bond's passivants (at H99, a dangling bond on Ge, backed by two Ge and one O) in a stack of GeO₂ on Ge(001), by the passivant", "As in place of the Ge on the dangling bonds in a stack of GeO₂ on Ge(001)"], "model": "The clean cell has 193 atoms and is 11.4 × 11.4 Å in the plane. It repeats 18 Å of Ge and 11 Å of amorphous GeO₂, with no vacuum. In the plane the Ge has r²SCAN's lattice constant (a = 5.677 Å). The film is one small, fully bonded network of about 3.6 g/cm³, which stands in for the glass. The channel's atoms with one, two and three bonds to O number 4, 4 and 0 at interface 1, and 1, 4 and 3 at interface 2. The cell is one of 48 networks that were annealed by switching bonds under a model of springs, with six H atoms on chosen sorts of site. The learned potential PET-MAD relaxed the lowest, and r²SCAN chose among eight for a low energy, a clean gap, a small field in the channel and a usual density. The cell was aged until 47 anneals and pushes with PET-MAD proposed nothing that r²SCAN put 0.01 eV lower. r²SCAN then relaxed its atoms and its period. A real interface has many local structures, and this is only one.", "method": "Plane-wave PAW DFT in our DFT code, with waves that fade out about a cutoff of 510 eV and end at 561, the one k-point (¼, ¼, ¼) and 0.01 eV of Gaussian smearing. The meta-GGA r²SCAN and the screened hybrid HSE06 each relaxed all the atoms, at a fixed lattice. The learned potential PET-MAD, which knows no charge, relaxed 11 starts of the bare defect and 15 with the passivant, and proposed their forms. Rough neutral single points, and then the relaxed states' orbitals, suggested which charges could be stable with the Fermi level between about -1.6 and 1.6 eV on HSE06's scale below. No charge past ±4 was tried, nor past ±2 in a cell that differs from the clean one only by an O atom or an added H. r²SCAN relaxed the likeliest forms, and any that were built by rule, with the charge +1, 0 or −1 when bare and 0, −1 or −2 with the passivant. HSE06 relaxed the lowest of them, and further starts. Each charge's lowest state was then solved again with a free spin and a search for lower electronic states. A charge counts only if it stays at the defect, and its periodic images are removed by this study's own solution of Komsa and Pasquarello's model for layered dielectrics. The single points are only of the charges that HSE06 holds. So small a cell can't show a shallow level. A layer's band edges are calculated apart, in the same functional on a k-mesh, and lined up by the potential at its inner atoms. They are the bulk material's, and lack a thin layer's confinement, though a monolayer's are those of the lone sheet. A crystal's have r²SCAN's shift from spin–orbit coupling, which nothing else has, and a glass's lie in the tails of its bands. No energy has vibrations or temperature.", "known_errors": "Against 10 measured activation energies of H₂'s reaction with dangling bonds and of the H's loss, with zero-point terms, HSE06 was 0.35 eV off on average (16% of their size). That missed our marks, but beat predicting no change between like cases. The others' mean misses were: HISS 0.36 eV (17%), r²SCAN 0.39 eV (18%). At the Si and Ge of a channel, its barriers counted from H₂ in the gas were on average 0.33 eV too low (21%), and its energies to free an H atom 0.48 eV too high (18%). Some of the measured barriers count from H₂ dissolved in the oxide, which could move that first error by 0.1 eV (6%) either way. Those are all in Si, SiGe, SiC or SiO₂, and no other material's, passivant's or step's energy was checked. r²SCAN's anharmonic X–H stretches were on average 2.6% from 12 measured ones, some of them on free surfaces. That failed our check, as it did no better between like cases than predicting no change. Against 10 measured levels of dangling bonds at Si and SiC under SiO₂, HSE06 was 0.58 eV off on average (28% of the gap). That failed our check, as it did no better between like cases than predicting no change. On Si its +1/0 levels were on average 0.31 eV too low (28%), and its 0/−1 levels 0.13 eV too high (12%). On SiC those of a C adatom over a second-layer C, which may not be the measured centre, were 2.01 eV too high (62%). Against 46 measured levels of main-group defects in bulk crystals, placed in the middle of such stacks' channels, HSE06 gave a value for 43, and was 0.13 eV off on average (7% of the gap). That missed our marks, but beat predicting no change between like cases. Against 24 measured levels of transition metals placed likewise, HSE06 was 0.18 eV off on average (13% of the gap). That passed our check. Against 9 measured levels in insulators, which are less surely assigned, HSE06 gave a value for 7, and was 0.54 eV off on average (8% of the insulator's calculated gap), mostly too low. That missed our marks, but beat predicting no change between like cases. Against 36 measured valence offsets at insulators, HSE06 was 0.73 eV off on average (36% of their size), mostly too low. That missed our marks, but beat predicting no change between like cases. HSE06's isotropic hyperfine couplings were a median of 22% from 9 measured ones. That missed our marks, but beat predicting no change between like cases. This stack's HSE06 barrier for holes from Ge into amorphous GeO₂, as a mean over its interfaces, is 0.64 eV (16%) under the median of 3 laboratories' measurements, which span 0.9 eV. A 4×4 k-mesh moved r²SCAN's formation energies of seven defects by up to 0.03 eV (about 1%) in a stack on Si that is 12 Å wide, and a Si vacancy's by 0.18 eV (about 5%) in one of 11 Å. The search for forms had one round unless the method says two, and it can miss a lower one, above all in a glass. After one round, a harder search put some charge over 0.1 eV lower in r²SCAN in 18 of 70 random defects, by 0.55 eV on average (19% of those formation energies) and up to 1.3. After two, a third round did so in 8 of 50 others, by 0.47 eV on average (23% of those formation energies) and up to 1.0. A state with fewer than two unpaired electrons had our DFT code's light search for lower electronic states, and its standard one lowered none of 180 such states. In 139 defects, VASP's r²SCAN levels on the same structures differed by 0.02 eV on average (0.8% of the first layer's HSE06 gap). In 73 cases drawn at random, a wider search from another seed found a passivated form over 0.1 eV lower in r²SCAN for 21, by up to 3.44 eV (74% of its binding energy). In 69 cases, VASP's r²SCAN binding energy on the same structures differed by 0.03 eV on average (0.5%).", "notes": ["Bare: At a level outside the gap of Ge, one of the two charges would in time give its carrier to those bands. It stays at the defect here, since this thin cell's gap is wider or its own atoms hold it.", "With the passivant: Other charges were tried only in r²SCAN, which gave none that HSE06 took up. This cell can't show a shallow level."], "conventions": "Edges, levels and orbitals count from each functional's own valence edge of Ge, where that layer comes nearest to the bare defect. A built-in field makes that edge vary with depth, which moves any energy that changes the charge. A binding energy is what it takes to remove the passivant, and a reaction energy is negative where passivation gives energy off. A solid element has its r²SCAN structure, with rVV10 for As, a dense k-mesh, and no spin unless it's Cr, Mn, Fe, Co or Ni. An energy at an edge or at mid-gap has the Fermi level there in Ge, and each defect in its lowest held charge. Atoms keep their numbers in the clean stack, added ones follow those, and z runs across the layers. Each near atom is at its periodic image nearest the defect, so a bond may cross the cell's edge. An IAO charge is an atom's charge in our DFT code's intrinsic atomic orbitals.", "band_edges_eV": {"HSE06": {"Ge": {"valence": 0.0, "conduction": 0.67}, "amorphous GeO₂": {"valence": -3.55, "conduction": 1.64}}, "HISS": {"Ge": {"valence": 0.0, "conduction": 0.93}, "amorphous GeO₂": {"valence": -4.05, "conduction": 2.23}}, "TASK": {"Ge": {"valence": 0.0, "conduction": 0.73}, "amorphous GeO₂": {"valence": -3.13, "conduction": 2.1}}, "r²SCAN": {"Ge": {"valence": 0.0, "conduction": 0.26}, "amorphous GeO₂": {"valence": -2.88, "conduction": 1.06}}, "G₀W₀ from HSE06, in the bulk crystal, on HSE06's scale, with no like correction to the defect's levels": {"known_error": "G₀W₀'s edges aren't shown to be better than the hybrids'.", "Ge": {"valence": -0.51, "conduction": 0.27}}}, "reaction_energy_at_mid-gap_eV": {"exchanging atoms with grey As and Ge": {"HSE06": -0.41, "HISS": -0.53, "r²SCAN": -0.34}}, "effect on the gap of Ge": {"bare, it has a deep level in the gap; with the passivant, it is neutral across the gap": ["HSE06", "HISS", "r²SCAN"]}, "lowest_held_charges_as_the_Fermi_level_rises_through_that_gap": {"bare": {"HSE06": ["0", "−1"], "HISS": ["+1", "0", "−1"], "TASK": ["0", "−1"], "r²SCAN": ["0", "−1"]}, "passivated": {"HSE06": ["0"], "HISS": ["0"], "r²SCAN": ["0"]}}, "charge_transition_levels_eV": {"bare": {"+1/0": {"HSE06": -0.04, "HISS": 0.07, "TASK": -0.28, "r²SCAN": -0.25}, "0/−1": {"HSE06": 0.25, "HISS": 0.52, "TASK": 0.22, "r²SCAN": 0.05}}, "passivated": "No deep level was found."}, "agreement_of_the_functionals": {"all_give_the_reaction_with_the_elements_one_sign": true, "all_give_one_effect_on_the_gap": true}, "bare_at_mid-gap_in_HSE06": [{"charge": "−1", "net_spin_moment_mu_B": 0, "atoms": [{"atom": "Ge91", "bonds_angstrom": {"O165": 1.805, "Ge81": 2.592, "Ge88": 2.62}, "bond_angles_degrees": [89.6, 89.9, 95.8], "iao_charge": 0.42, "iao_charge_in_the_clean_stack": 0.62}], "largest_move_of_a_host_atom_angstrom": {"within 5 Å": 0.58, "beyond": 0.07}, "localised_orbitals": [{"eV": -0.16, "spin": "both", "filling": 1.0, "share_on_the_near_atoms": 0.59, "largest_shares": {"Ge91": 0.23, "Ge88": 0.09, "Ge81": 0.09, "O165": 0.05}}], "included_correction_for_periodic_images_eV": 0.02}], "passivated_in_HSE06": [{"charge": "0", "net_spin_moment_mu_B": 0, "atoms": [{"atom": "As194", "bonds_angstrom": {"O165": 1.758, "Ge81": 2.502, "Ge88": 2.519}, "bond_angles_degrees": [97.6, 98.8, 99.2], "iao_charge": 0.57}], "new_bonds_angstrom": {"Ge81–As194": 2.5, "Ge88–As194": 2.52, "O165–As194": 1.76}, "largest_move_of_a_host_atom_angstrom": {"within 5 Å": 0.14, "beyond": 0.15}, "included_correction_for_periodic_images_eV": 0.0, "near_atoms_angstrom": {"As194": [0.0, 0.0, 0.0], "O165": [-1.27, -1.21, 0.1], "Ge81": [1.52, -1.15, -1.62], "Ge88": [-1.16, 1.56, -1.6], "O156": [-0.73, 2.04, 2.19], "O145": [2.01, 1.98, 1.34], "Ge94": [-2.44, -2.45, -0.39], "Ge126": [0.91, 2.53, 2.6], "O187": [-1.74, -1.35, 3.03], "O148": [1.09, -1.63, 3.27], "Ge90": [3.27, -2.29, -0.26], "O158": [2.51, -2.9, 1.22], "Ge73": [0.18, -2.64, -3.04], "Ge80": [-2.7, 0.25, -3.0], "Ge92": [2.9, 3.02, 0.12], "Ge96": [-2.2, 3.55, -0.6], "Ge76": [2.91, 0.26, -3.06]}}], "charges_tried_and_not_held_with_the_passivant": {"r²SCAN": {"−1": "an electron lay in the stack's own empty states, wholly or in part", "−2": "an electron lay in the stack's own empty states, wholly or in part"}}, "run_times": ["r²SCAN relaxation in our DFT code, 9 runs (192 to 193 atoms): 119 to 332 s each on 16 vCPUs (AMD EPYC).", "search of the defect's forms with the learned potential PET-MAD, 2 runs (192 atoms): 136 to 188 s each on 16 vCPUs (AMD EPYC).", "r²SCAN single point with a search for lower states in our DFT code, 4 runs (192 to 193 atoms): 159 to 287 s each on 16 vCPUs (AMD EPYC).", "r²SCAN rough single points on the proposed forms in our DFT code, 3 runs (192 atoms): 134 to 176 s each on 16 vCPUs (AMD EPYC, AMD EPYC 9755, Intel Xeon 6975P-C).", "HSE06 relaxation in our DFT code (193 atoms): 317 s on 32 vCPUs (AMD EPYC).", "HSE06 single point with a search for lower states in our DFT code, 4 runs (192 to 193 atoms): 43 to 56 s each on one H200.", "HSE06 relaxation in our DFT code, 3 runs (192 atoms): 20 to 33 s each on one H200.", "HISS single point with a search for lower states in our DFT code, 4 runs (192 to 193 atoms): 60 to 87 s each on one H200.", "TASK single point with a search for lower states in our DFT code, 4 runs (192 to 193 atoms): 150 to 266 s each on 16 vCPUs (AMD EPYC).", "r²SCAN relaxation in our DFT code, 6 runs (192 atoms): 13 to 32 s each on one H100.", "r²SCAN single point with a search for lower states in our DFT code (192 atoms): 21 s on one H100.", "HSE06 relaxation in our DFT code (192 atoms): 19 s on one H100.", "HSE06 single point with a search for lower states in our DFT code (192 atoms): 44 s on one H100.", "HISS single point with a search for lower states in our DFT code (192 atoms): 61 s on one H100."]}